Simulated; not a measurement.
{"formula": "SnS2", "space_group": "P6_3mc", "property": "point defect", "of": {"defect": "Sb on Sn's site"}, "method": {"name": "HSE06 supercell at one k-point, with the atoms held where r²SCAN+rVV10 left them after a search in PBEsol, and corrected for its size", "program": "VASP 6.6.1, with our DFT code for the band gap and the permittivities, and pydefect 0.10.1 for the correction", "known_error": "Twenty donors' levels were 0.13 eV from measured ones on average, but the eight deeper than 0.1 eV were 0.3 off and the worst 1.2."}, "notes": ["Charges from +1 to −1 were calculated, in a supercell of 54 atoms whose images lie 11.0 Å apart. There, at one mean-value k-point, away from Γ, VASP relaxed nine defect structures with PBEsol, and then, with r²SCAN+rVV10, the best at each charge that the defect held. A relaxation stops, often at its first step in the second functional, once it is predicted to gain under 4 meV more in the first or 8 meV in the second, and that gain is counted. One that runs out of steps may have up to 50 meV left. The size correction (after Kumagai and Oba) uses a static permittivity of 5.5 to 16.8 by axis.", "VASP then ran HSE06 on four of the defect's structures and on the perfect cell, with the atoms held. Those are the states that were stable in r²SCAN or might become so, and the hybrid hasn't tested any other charge. The valence-band top is the perfect cell's highest level, moved by r²SCAN's step from its k-point to the true top, and the gap of 2.2 eV is HSE06's by our DFT code. These values leave out spin–orbit coupling, which hardly changes the ground state's gap.", "Only the nearest neighbours are listed, so longer bonds may be left out.", "The remaining notes are on the crystal's structure and ground state.", "The gap in r²SCAN+rVV10 is typically 20 to 30% too narrow, by our tests."], "caution": "Some of these results are doubtful; see the notes after them.", "structure": {"cell": {"a": 3.661, "c": 11.943}, "sites": [["Sn", "2b", "1/3", "2/3", 0], ["S", "2a", 0, 0, 0.1227], ["S", "2b", "1/3", "2/3", 0.3774]], "relaxed_in": "r²SCAN+rVV10", "starting_structure": "a calculated one from the Materials Project"}, "values": {"host_band_gap_eV": 2.15, "stable_charges": [1, 0, -1], "transition_levels": [{"charges": "+1/0", "above_valence_band_eV": 1.47, "below_conduction_band_eV": 0.68}, {"charges": "0/-1", "above_valence_band_eV": 1.86, "below_conduction_band_eV": 0.29}]}, "ground_state": {"method": "r²SCAN+rVV10", "program": "our DFT code", "energy_above_hull_meV_per_atom": 0, "magnetic_order": "none"}, "notes_on_the_results": {"notes": ["As the Fermi level rises through the gap, the defect's charge goes from +1 to 0, then −1. (+1/0) lies 1.47 eV above the valence-band top and 0.68 eV below the conduction-band bottom. (0/−1) lies 1.86 eV above the valence-band top and 0.29 eV below the conduction-band bottom.", "Counting from the valence-band top, the study from r²SCAN+rVV10's energies, in the same gap, has (+1/0) at 1.23 eV; (0/−1) unsettled at 2.01 eV. That study's energy at a charge of 0 isn't plain r²SCAN's, whose self-interaction tends to spread a carrier. The trapped electron's energy is taken from its orbital, as calculated in the same structure without that carrier. Not all of that study's levels are settled.", "At a charge of +1, it has 6 S at 2.54 Å, where Sn had 6 S at 2.57 Å. At a charge of 0, with one unpaired electron and 92% of the atoms' spin on one Sb and six S, it has 6 S at 2.62 Å, where Sn had 6 S at 2.57 Å. At a charge of −1, it has 6 S at 2.69 Å, where Sn had 6 S at 2.57 Å.", "With self-interaction taken out, the study in r²SCAN traps an electron 0.92 eV from the conduction-band bottom, at a charge of 0. Methods can differ by half an eV or more on such a carrier, even on one structure."]}, "run_times": {"this_property": ["Our DFT code, r²SCAN single point, 2 runs (6 atoms): 9 s (98 k-points) and 13 s (400 k-points) on 4 vCPUs (Intel Xeon).", "Our DFT code, r²SCAN single point with band energies, 4 runs (6 atoms): from 7 s (192 k-points, bands at 4 k-points) to 19 s (98 k-points, bands at 64 k-points) on 4 vCPUs, summing to 45 s.", "Our DFT code, HSE06 single point with band energies (6 atoms, 98 k-points, bands at 4 k-points): 38 s on 16 vCPUs (AMD EPYC).", "Our DFT code, r²SCAN DFPT Γ-point phonons, permittivity and Born charges with their ground state (6 atoms, 192 k-points, further k-points of its own for the field's response): 18 s on 16 vCPUs (AMD EPYC).", "pydefect, finite-size charge corrections, 15 runs: 2 to 4 s each on 4 vCPUs (AMD EPYC), summing to 45 s.", "Its runs, timed or not, include those on the perfect crystal, and the semilocal search for the defect's structures."]}}